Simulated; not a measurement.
{"material": "Ti₃Sb on β-Ga₂O₃(001)", "family": "contacts to zinc oxide and gallium oxide", "design": {"semiconductor": "beta-Ga2O3", "face": "(001)", "contact": "Ti3Sb"}, "name": "Ti₃Sb on β-Ga₂O₃(001)", "semiconductor": "beta-Ga2O3", "semiconductor_face": "(001)", "contact": "Ti3Sb", "contact_structure": "relaxed from COD 1531827", "contact_space_group": "Pm-3n", "spin": "none, so any magnetic order is left out", "terminating_element": null, "segregated_element": null, "method": "Periodic cells of alternating semiconductor and contact, each with two interfaces and its own orientation of the contact, which takes the strain. The learned potential PET-MAD chose each cell's endings and arrangement. The DFT code then relaxed all but the semiconductor's middle in r²SCAN (PAW, 480 eV). A barrier joins r²SCAN's Fermi level to the bulk's HSE06 band edges through the electrostatic potential in that middle. It and the interface energy are means of the cell's two interfaces. The interface energy is against the bulk semiconductor and the strained contact, whose strain energy is the learned potential's, at the chemical potentials given, which are in the middle of any range that is left free, and against the pure element for any added atoms. That with no reservoir has each cell at the potentials that favour it least, of those that the two crystals allow. A relaxation has settled once its forces are under 0.12 eV/Å and the next step promises under 0.03 eV, or once they are under 0.35 eV/Å and two steps have gained under 0.03 eV.", "check_against_measurements": {"summary": "This method failed its comparison with measurements on such contacts. Against published electron barriers of 28 contacts on ZnO and β-Ga₂O₃, it was 0.57 eV off (root mean square), and 0.28 eV too low on average. The difference between two contacts was 0.75 eV off, which is worse than the 0.25 eV of predicting none, as it makes barriers vary with the metal far more than measured ones do. Compounds and interface energies are unchecked. That comparison came before the search was made to favour stoichiometric faces, and a rerun of most of its cases was still worse than predicting none. The calculated gaps of ZnO and β-Ga₂O₃ are only 2.50 and 4.19 eV, against a measured 3.35 (as quoted in Allen's thesis, University of Canterbury, 2008) and 4.88 (as quoted by Mock et al., Physical Review B 96, 245205, 2017), so hole barriers are probably too low. So these values are this method's, and aren't known to be a real contact's.", "properties": {}}, "notes": ["every interface is clean and at 0 K; the search lets the outer 3 to 4 Å of each crystal mix, which for a reactive metal can take up most or all of the contact, as that may be only 11 Å thick", "the search is short and can miss the lowest arrangement, and the barriers have no image lowering or band bending", "the k-mesh is shifted to leave out the zone's centre, so states at a band's very edge aren't sampled; a negative barrier means that the Fermi level lies in the band, and its size is rough", "in choosing the cells, any more or less O than a stoichiometric face has was priced at whichever end of the semiconductor's range of chemical potentials favours it least"], "caution": "Some of these results are doubtful; see the notes after them.", "electron_barrier_eV": -0.02, "hole_barrier_eV": 4.21, "hse06_band_gap_eV": 4.19, "interface_energy_J_per_m2": -2.92, "interface_energy_with_no_reservoir_J_per_m2": -0.86, "values_are": "means over the cells", "cells_without_a_result": 0, "barrier_standard_error_eV": 0.27, "barrier_standard_error_is": "from the 0.27 eV by which such a contact's cells usually scatter", "chemical_potentials_against_the_elements_eV": {"Ga": -2.61, "O": -1.74, "Ti": -0.29, "Sb": -0.87}, "cells": [{"contact_face": "(110)", "contact_strains_percent": [4.2, -6.6], "area_angstrom2": 74.5, "formula": "Ga64O106Sb13Ti45", "electron_barrier_eV": -0.02, "hole_barrier_eV": 4.21, "interface_energy_J_per_m2": -2.92, "k_mesh": [4, 4, 1], "largest_force_eV_per_angstrom": 0.141, "relaxation_settled": true, "thickest_mixed_layer_angstrom": 1.4, "contact_atoms": 58, "contact_atoms_over_3.6_angstrom_from_the_semiconductors": 23, "structure_from_the_learned_potential": {"lattice_angstrom": [[4.557, 6.128, 0.0], [-7.596, 6.128, 0.0], [-5.185, -0.269, 37.867]], "species": ["Sb", "Sb", "Sb", "Sb", "Ti", "Ti", "Ti", "Ti", "Ti", "Ti", "O", "Ti", "O", "Ti", "Ti", "O", "Ti", "O", "O", "O", "O", "O", "O", "O", "Ga", "Ga", "Ga", "O", "O", "Ga", "O", "Ga", "Ga", "Ga", "Ga", "O", "O", "O", "O", "O", "O", "O", "O", "Ga", "Ga", "Ga", "Ga", "O", "O", "O", "O", "Ga", "Ga", "Ga", "Ga", "O", "O", "O", "O", "O", "O", "O", "O", "Ga", "Ga", "Ga", "Ga", "O", "O", "O", "O", "Ga", "Ga", "Ga", "Ga", "O", "O", "O", "O", "O", "O", "O", "O", "Ga", "Ga", "Ga", "Ga", "O", "O", "O", "O", "Ga", "Ga", "Ga", "Ga", "O", "O", "O", "O", "O", "O", "O", "O", "Ga", "Ga", "Ga", "Ga", "O", "O", "O", "O", "Ga", "Ga", "Ga", "Ga", "O", "O", "O", "O", "O", "O", "O", "O", "Ga", "Ga", "Ga", "Ga", "O", "O", "O", "O", "Ga", "Ga", "Ga", "Ga", "O", "O", "O", "O", "O", "O", "O", "O", "Ga", "Ga", "Ga", "Ga", "O", "O", "O", "O", "Ga", "Ga", "Ga", "Ga", "O", "O", "O", "O", "O", "O", "O", "O", "Ga", "Ga", "Ga", "Ga", "O", "O", "Ga", "Ga", "O", "Ga", "Ga", "O", "O", "O", "O", "O", "Ti", "Ti", "Ti", "Ti", "Ti", "Ti", "O", "Sb", "O", "O", "O", "O", "Ti", "Ti", "Ti", "Ti", "Ti", "Sb", "Sb", "Sb", "Sb", "Ti", "Ti", "Ti", "Ti", "Ti", "Ti", "Ti", "Ti", "Ti", "Ti", "Ti", "Ti", "Sb", "Sb", "Sb", "Sb", "Ti", "Ti", "Ti", "Ti", "Ti", "Ti", "Ti", "Ti", "Ti", "Ti", "Ti", "Ti"], "cartesian_positions_angstrom": [[-2.709, 4.4, -15.135], [1.314, 5.614, -15.04], [-2.285, 8.99, -14.97], [1.023, 1.501, -14.636], [-3.925, 6.911, -14.158], [-1.147, 6.486, -14.166], [-0.358, 3.906, -13.327], [0.491, 8.761, -13.426], [-4.6, 9.79, -13.185], [-6.318, 4.941, -12.769], [2.058, 7.696, -13.023], [3.699, 6.772, -12.551], [-0.627, 7.43, -12.492], [-3.059, 5.067, -12.359], [0.965, 6.144, -12.165], [1.314, 4.099, -12.078], [-2.494, 7.796, -12.06], [-3.086, 9.682, -11.876], [-4.693, 4.008, -11.875], [-1.562, 3.93, -11.834], [-6.853, 6.184, -11.442], [-2.811, 6.212, -10.847], [2.774, 6.286, -10.852], [0.074, 6.074, -10.51], [1.582, 3.398, -10.239], [-1.562, 3.299, -10.087], [-0.175, 9.444, -10.113], [0.012, 2.333, -10.059], [-1.726, 8.421, -10.025], [-3.53, 9.385, -9.984], [1.398, 8.492, -9.941], [-0.074, 0.429, -9.645], [-1.459, 6.512, -9.439], [-4.48, 6.674, -9.445], [1.496, 6.607, -9.362], [-4.633, 4.748, -8.948], [-3.077, 10.849, -8.925], [-1.555, 4.638, -8.806], [1.497, 4.667, -8.779], [-6.136, 6.758, -8.25], [3.045, 6.775, -8.178], [-2.998, 6.716, -8.118], [-0.035, 6.757, -8.063], [-6.096, 4.872, -7.465], [3.021, 4.836, -7.425], [0.012, 4.817, -7.388], [-3.029, 4.828, -7.386], [-4.54, 9.001, -7.314], [-1.521, 9.078, -7.241], [-3.046, 2.925, -7.168], [-0.007, 2.908, -7.178], [-6.082, 8.058, -6.844], [-3.015, 8.089, -6.799], [-1.524, 1.946, -6.792], [-0.018, 8.112, -6.77], [-3.052, 11.31, -6.307], [-4.574, 5.191, -6.306], [1.537, 5.196, -6.266], [-1.514, 5.193, -6.268], [-0.006, 7.616, -5.038], [-1.523, 1.467, -5.05], [-3.036, 7.616, -5.059], [-6.069, 7.615, -5.08], [-3.038, 10.878, -4.484], [-4.557, 4.751, -4.484], [1.519, 4.751, -4.484], [-1.519, 4.751, -4.484], [0.0, 3.757, -4.196], [-4.557, 9.885, -4.196], [-3.038, 3.757, -4.196], [-1.519, 9.885, -4.196], [0.0, 1.848, -3.866], [-4.557, 7.976, -3.866], [1.519, 7.976, -3.866], [-1.519, 7.976, -3.866], [-3.038, 12.213, -3.178], [-4.557, 6.085, -3.178], [1.519, 6.085, -3.178], [-1.519, 6.085, -3.178], [0.0, 8.141, -2.462], [-1.519, 2.013, -2.462], [-3.038, 8.141, -2.462], [-6.076, 8.141, -2.462], [0.0, 6.251, -1.775], [3.038, 6.251, -1.775], [-3.038, 6.251, -1.775], [-6.076, 6.251, -1.775], [0.0, 4.341, -1.445], [3.038, 4.341, -1.445], [-3.038, 4.341, -1.445], [-1.519, 10.469, -1.445], [0.0, 9.476, -1.156], [-1.519, 3.348, -1.156], [-3.038, 9.476, -1.156], [1.519, 3.348, -1.156], [0.0, 0.476, -0.616], [-4.557, 6.604, -0.616], [1.519, 6.604, -0.616], [-1.519, 6.604, -0.616], [0.0, 9.008, 0.616], [-1.519, 2.88, 0.616], [-3.038, 9.008, 0.616], [1.519, 2.88, 0.616], [0.0, 0.008, 1.156], [-4.557, 6.136, 1.156], [1.519, 6.136, 1.156], [-1.519, 6.136, 1.156], [0.0, 5.143, 1.445], [3.038, 5.143, 1.445], [-3.038, 5.143, 1.445], [-6.076, 5.143, 1.445], [0.0, 3.233, 1.775], [-4.557, 9.361, 1.775], [-3.038, 3.233, 1.775], [-1.519, 9.361, 1.775], [0.0, 1.343, 2.462], [-4.557, 7.471, 2.462], [1.519, 7.471, 2.462], [-1.519, 7.471, 2.462], [0.0, 9.527, 3.178], [-1.519, 3.399, 3.178], [-3.038, 9.527, 3.178], [1.519, 3.399, 3.178], [0.0, 7.636, 3.866], [-1.519, 1.509, 3.866], [-3.038, 7.636, 3.866], [-6.076, 7.636, 3.866], [0.0, 5.727, 4.196], [3.038, 5.727, 4.196], [-3.038, 5.727, 4.196], [-6.076, 5.727, 4.196], [-4.557, 4.734, 4.484], [-1.519, 4.734, 4.484], [-3.038, 10.861, 4.484], [1.519, 4.734, 4.484], [-0.006, 1.904, 5.04], [-4.552, 8.005, 5.05], [1.519, 8.0, 5.043], [-1.519, 7.986, 5.053], [-4.559, 4.265, 6.257], [-1.511, 4.333, 6.303], [-3.04, 10.379, 6.27], [1.512, 4.302, 6.298], [-1.522, 7.503, 6.797], [1.529, 7.503, 6.786], [-0.005, 1.433, 6.794], [-4.571, 7.542, 6.803], [-6.095, 6.559, 7.122], [3.054, 6.538, 7.122], [-3.052, 6.58, 7.24], [0.004, 6.568, 7.224], [-1.53, 10.781, 7.378], [-3.045, 4.649, 7.398], [3.047, 4.631, 7.42], [0.006, 4.657, 7.469], [-3.031, 2.728, 8.093], [-1.533, 8.843, 8.125], [-0.008, 2.753, 8.148], [-4.574, 8.862, 8.147], [-4.557, 4.816, 8.737], [-3.03, 10.882, 8.834], [-1.539, 4.793, 8.928], [1.476, 4.793, 8.911], [0.01, 9.053, 9.342], [-1.482, 2.88, 9.491], [-3.028, 8.966, 9.503], [1.534, 2.907, 9.559], [3.003, 7.123, 9.813], [-6.091, 7.134, 9.865], [-4.492, 6.123, 10.099], [4.527, 6.152, 10.053], [-0.174, 7.192, 10.094], [-1.844, 5.954, 10.385], [1.449, 6.114, 10.251], [-3.048, 3.192, 10.637], [-1.37, 9.487, 10.701], [0.017, 3.128, 10.826], [-4.51, 9.413, 10.728], [-3.03, 11.503, 11.795], [-0.918, 7.898, 11.929], [-3.126, 3.786, 12.362], [-3.465, 6.51, 12.406], [-5.729, 4.743, 12.269], [-4.016, 9.889, 12.485], [0.101, 3.02, 12.7], [-2.691, 8.466, 12.667], [1.566, 6.537, 12.779], [-0.268, 9.398, 13.099], [-5.495, 6.482, 13.109], [-1.545, 3.714, 13.298], [1.925, 3.214, 13.254], [0.074, 0.224, 13.655], [-5.2, 7.818, 14.524], [-1.032, 5.508, 13.869], [-2.224, 7.954, 14.552], [1.598, 4.647, 14.737], [-3.357, 10.319, 15.556], [-3.65, 5.658, 15.575], [-0.029, 2.388, 15.699], [0.375, 7.184, 15.752], [2.869, 6.348, 16.587], [-0.891, 9.51, 16.512], [-2.392, 3.428, 16.622], [-6.224, 6.338, 16.566], [0.188, 4.83, 17.439], [-3.54, 7.952, 17.348], [2.11, 3.335, 17.404], [-1.702, 6.361, 17.546], [-0.638, 1.766, 18.415], [-4.321, 4.798, 18.331], [1.044, 7.976, 18.438], [-2.786, 10.993, 18.323], [-1.844, 4.122, 19.406], [-5.634, 7.157, 19.199], [2.252, 5.607, 19.33], [-1.479, 8.665, 19.237], [0.689, 3.362, 20.234], [-3.129, 6.445, 20.32], [-0.212, 6.417, 20.507], [-3.993, 9.4, 20.101], [-2.103, 1.779, 21.148], [-5.838, 4.851, 20.94], [-0.152, 0.316, 21.069], [-3.991, 3.211, 21.121], [1.657, 4.888, 22.2], [-2.31, 7.718, 22.799], [-1.163, 5.012, 22.702], [-5.056, 7.825, 21.86]]}, "structure_relaxed_in_r2scan": {"lattice_angstrom": [[4.557, 6.128, 0.0], [-7.596, 6.128, 0.0], [-5.164, -0.278, 37.886]], "species": ["Sb", "Sb", "Sb", "Sb", "Ti", "Ti", "Ti", "Ti", "Ti", "Ti", "O", "Ti", "O", "Ti", "Ti", "O", "Ti", "O", "O", "O", "O", "O", "O", "O", "Ga", "Ga", "Ga", "O", "O", "Ga", "O", "Ga", "Ga", "Ga", "Ga", "O", "O", "O", "O", "O", "O", "O", "O", "Ga", "Ga", "Ga", "Ga", "O", "O", "O", "O", "Ga", "Ga", "Ga", "Ga", "O", "O", "O", "O", "O", "O", "O", "O", "Ga", "Ga", "Ga", "Ga", "O", "O", "O", "O", "Ga", "Ga", "Ga", "Ga", "O", "O", "O", "O", "O", "O", "O", "O", "Ga", "Ga", "Ga", "Ga", "O", "O", "O", "O", "Ga", "Ga", "Ga", "Ga", "O", "O", "O", "O", "O", "O", "O", "O", "Ga", "Ga", "Ga", "Ga", "O", "O", "O", "O", "Ga", "Ga", "Ga", "Ga", "O", "O", "O", "O", "O", "O", "O", "O", "Ga", "Ga", "Ga", "Ga", "O", "O", "O", "O", "Ga", "Ga", "Ga", "Ga", "O", "O", "O", "O", "O", "O", "O", "O", "Ga", "Ga", "Ga", "Ga", "O", "O", "O", "O", "Ga", "Ga", "Ga", "Ga", "O", "O", "O", "O", "O", "O", "O", "O", "Ga", "Ga", "Ga", "Ga", "O", "O", "Ga", "Ga", "O", "Ga", "Ga", "O", "O", "O", "O", "O", "Ti", "Ti", "Ti", "Ti", "Ti", "Ti", "O", "Sb", "O", "O", "O", "O", "Ti", "Ti", "Ti", "Ti", "Ti", "Sb", "Sb", "Sb", "Sb", "Ti", "Ti", "Ti", "Ti", "Ti", "Ti", "Ti", "Ti", "Ti", "Ti", "Ti", "Ti", "Sb", "Sb", "Sb", "Sb", "Ti", "Ti", "Ti", "Ti", "Ti", "Ti", "Ti", "Ti", "Ti", "Ti", "Ti", "Ti"], "cartesian_positions_angstrom": [[-2.637, 4.378, -15.184], [1.383, 5.576, -15.062], [-2.2, 8.948, -14.944], [1.053, 1.449, -14.589], [-3.85, 6.853, -14.19], [-1.089, 6.441, -14.208], [-0.315, 3.866, -13.397], [0.508, 8.738, -13.495], [-4.65, 9.707, -13.304], [-6.328, 4.884, -12.776], [2.108, 7.706, -13.06], [3.698, 6.734, -12.552], [-0.559, 7.391, -12.56], [-2.963, 4.979, -12.38], [1.021, 6.143, -12.187], [1.344, 4.118, -12.11], [-2.443, 7.766, -12.099], [-3.124, 9.638, -11.959], [-4.629, 4.004, -11.87], [-1.45, 3.868, -11.832], [-6.862, 6.114, -11.45], [-2.619, 6.176, -10.934], [2.845, 6.368, -10.755], [0.149, 6.151, -10.49], [1.633, 3.492, -10.241], [-1.471, 3.298, -10.084], [-0.137, 9.455, -10.106], [0.12, 2.356, -9.998], [-1.705, 8.457, -10.041], [-3.558, 9.426, -10.057], [1.464, 8.553, -9.87], [-0.021, 0.424, -9.656], [-1.42, 6.541, -9.464], [-4.51, 6.694, -9.596], [1.539, 6.66, -9.342], [-4.59, 4.71, -8.876], [-3.059, 10.833, -8.882], [-1.501, 4.648, -8.795], [1.494, 4.712, -8.722], [-6.197, 6.734, -8.153], [3.044, 6.794, -8.113], [-2.949, 6.726, -8.12], [-0.015, 6.796, -8.032], [-6.09, 4.891, -7.468], [3.027, 4.853, -7.428], [0.013, 4.851, -7.39], [-3.034, 4.866, -7.425], [-4.55, 9.015, -7.228], [-1.527, 9.1, -7.16], [-3.039, 2.969, -7.087], [-0.003, 2.948, -7.09], [-6.091, 8.058, -6.844], [-3.019, 8.072, -6.82], [-1.518, 1.974, -6.782], [-0.014, 8.143, -6.763], [-3.056, 11.299, -6.275], [-4.566, 5.212, -6.27], [1.537, 5.226, -6.238], [-1.515, 5.206, -6.246], [-0.005, 7.636, -5.014], [-1.52, 1.493, -5.02], [-3.036, 7.642, -5.039], [-6.072, 7.636, -5.047], [-3.038, 10.878, -4.484], [-4.557, 4.751, -4.484], [1.519, 4.751, -4.484], [-1.519, 4.751, -4.484], [0.0, 3.757, -4.196], [-4.557, 9.885, -4.196], [-3.038, 3.757, -4.196], [-1.519, 9.885, -4.196], [0.0, 1.848, -3.866], [-4.557, 7.976, -3.866], [1.519, 7.976, -3.866], [-1.519, 7.976, -3.866], [-3.038, 12.213, -3.178], [-4.557, 6.085, -3.178], [1.519, 6.085, -3.178], [-1.519, 6.085, -3.178], [0.0, 8.141, -2.462], [-1.519, 2.013, -2.462], [-3.038, 8.141, -2.462], [-6.076, 8.141, -2.462], [0.0, 6.251, -1.775], [3.038, 6.251, -1.775], [-3.038, 6.251, -1.775], [-6.076, 6.251, -1.775], [0.0, 4.341, -1.445], [3.038, 4.341, -1.445], [-3.038, 4.341, -1.445], [-1.519, 10.469, -1.445], [0.0, 9.476, -1.156], [-1.519, 3.348, -1.156], [-3.038, 9.476, -1.156], [1.519, 3.348, -1.156], [0.0, 0.476, -0.616], [-4.557, 6.604, -0.616], [1.519, 6.604, -0.616], [-1.519, 6.604, -0.616], [0.0, 9.008, 0.616], [-1.519, 2.88, 0.616], [-3.038, 9.008, 0.616], [1.519, 2.88, 0.616], [0.0, 0.008, 1.156], [-4.557, 6.136, 1.156], [1.519, 6.136, 1.156], [-1.519, 6.136, 1.156], [0.0, 5.143, 1.445], [3.038, 5.143, 1.445], [-3.038, 5.143, 1.445], [-6.076, 5.143, 1.445], [0.0, 3.233, 1.775], [-4.557, 9.361, 1.775], [-3.038, 3.233, 1.775], [-1.519, 9.361, 1.775], [0.0, 1.343, 2.462], [-4.557, 7.471, 2.462], [1.519, 7.471, 2.462], [-1.519, 7.471, 2.462], [0.0, 9.527, 3.178], [-1.519, 3.399, 3.178], [-3.038, 9.527, 3.178], [1.519, 3.399, 3.178], [0.0, 7.636, 3.866], [-1.519, 1.509, 3.866], [-3.038, 7.636, 3.866], [-6.076, 7.636, 3.866], [0.0, 5.727, 4.196], [3.038, 5.727, 4.196], [-3.038, 5.727, 4.196], [-6.076, 5.727, 4.196], [-4.557, 4.734, 4.484], [-1.519, 4.734, 4.484], [-3.038, 10.861, 4.484], [1.519, 4.734, 4.484], [-0.004, 1.88, 5.017], [-4.551, 7.987, 5.026], [1.516, 7.986, 5.019], [-1.52, 7.964, 5.037], [-4.557, 4.251, 6.236], [-1.516, 4.309, 6.275], [-3.036, 10.39, 6.251], [1.513, 4.282, 6.265], [-1.526, 7.496, 6.811], [1.52, 7.498, 6.783], [-0.005, 1.422, 6.795], [-4.559, 7.54, 6.808], [-6.083, 6.552, 7.044], [3.047, 6.526, 7.051], [-3.051, 6.549, 7.176], [-0.0, 6.538, 7.156], [-1.515, 10.784, 7.383], [-3.042, 4.62, 7.416], [3.035, 4.63, 7.416], [0.001, 4.628, 7.464], [-3.049, 2.712, 8.068], [-1.555, 8.847, 8.103], [-0.011, 2.746, 8.108], [-4.536, 8.872, 8.11], [-4.572, 4.779, 8.729], [-3.026, 10.945, 8.795], [-1.559, 4.748, 8.892], [1.496, 4.769, 8.847], [0.029, 9.021, 9.369], [-1.467, 2.851, 9.515], [-2.991, 9.112, 9.485], [1.572, 2.884, 9.564], [2.989, 7.1, 9.765], [-6.09, 7.119, 9.793], [-4.582, 6.024, 10.199], [4.523, 6.176, 10.103], [-0.146, 7.179, 10.013], [-1.973, 5.82, 10.408], [1.434, 6.088, 10.219], [-3.023, 3.206, 10.638], [-1.388, 9.438, 10.673], [0.046, 3.106, 10.766], [-4.453, 9.327, 10.672], [-3.028, 11.461, 11.779], [-0.919, 7.725, 11.844], [-3.195, 3.526, 12.467], [-3.542, 6.365, 12.54], [-5.734, 4.61, 12.341], [-3.929, 9.759, 12.522], [0.141, 2.929, 12.678], [-2.718, 8.235, 12.491], [1.491, 6.457, 12.753], [-0.432, 9.173, 13.166], [-5.547, 6.412, 13.154], [-1.512, 3.588, 13.23], [1.962, 3.189, 13.227], [0.07, 0.232, 13.608], [-5.157, 7.81, 14.495], [-1.106, 5.362, 13.895], [-2.052, 7.996, 14.378], [1.579, 4.6, 14.717], [-3.322, 10.241, 15.484], [-3.57, 5.642, 15.526], [0.019, 2.328, 15.674], [0.423, 7.124, 15.764], [2.918, 6.272, 16.617], [-0.829, 9.46, 16.517], [-2.281, 3.427, 16.673], [-6.135, 6.301, 16.616], [0.269, 4.786, 17.472], [-3.46, 7.918, 17.345], [2.136, 3.279, 17.405], [-1.644, 6.276, 17.55], [-0.555, 1.753, 18.397], [-4.19, 4.752, 18.285], [1.155, 7.97, 18.428], [-2.74, 10.937, 18.285], [-1.746, 4.102, 19.465], [-5.566, 7.111, 19.206], [2.322, 5.588, 19.363], [-1.389, 8.602, 19.224], [0.766, 3.325, 20.285], [-3.035, 6.442, 20.32], [-0.145, 6.367, 20.549], [-3.913, 9.372, 20.072], [-2.079, 1.813, 21.238], [-5.708, 4.778, 20.925], [-0.089, 0.329, 21.098], [-3.901, 3.142, 21.149], [1.706, 4.84, 22.229], [-2.266, 7.677, 22.747], [-1.084, 4.962, 22.625], [-4.96, 7.78, 21.84]]}}], "notes_on_the_results": {"notes": ["in cell 1 one or more of the contact's atoms have at least four O neighbours, as in their oxide, which the mixed layer's thickness can miss; the barrier is that of this reacted interface", "in cell 1 the two interfaces together hold much more O than the semiconductor's formula gives, as the search could add and remove atoms; a real contact with less O to draw on could have another barrier", "at electron barriers under 0.31 eV the Fermi level is inside r²SCAN's own conduction band, whose electrons may hold the barrier up", "a negative interface energy may mean that the two crystals gain by reacting, or may come from where a free chemical potential was put in its range. The barrier is that of the arrangements found, and another search could give a different one", "the search could add or remove atoms at the chemical potentials given, as if from a reservoir, and the interface energy includes what that gained; had the two crystals been their only source, with pure elements left over, the same cells would give −0.86 J/m², or less if those elements reacted in turn", "the valence edge is the highest level on the k-mesh, without spin–orbit coupling, so the gap and the hole barrier may be a little over this method's converged values"]}, "run_times": ["structure search with the learned potential PET-MAD (228 atoms): 1,504 s on 16 vCPUs (AMD EPYC).", "r²SCAN relaxation (228 atoms): 1,190 s on 16 vCPUs (Intel Xeon).", "r²SCAN single point (228 atoms): 1,128 s on 60 vCPUs (Intel Xeon)."]}